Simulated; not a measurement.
{"formula": "SrSe", "space_group": "Fm-3m", "property": "Seebeck coefficient against doping and temperature", "of": {"carriers": "holes"}, "method": {"name": "Boltzmann equation at a constant relaxation time, on r²SCAN's bands with spin–orbit coupling and without rVV10", "program": "The DFT code and BoltzTraP2 26.3.1"}, "notes": ["BoltzTraP2 interpolated the bands from 108 k-points that symmetry leaves distinct, and misses further points near the edges by about 1 meV.", "Each mass is that of one parabolic band with as many holes and the same conductivity or Seebeck coefficient.", "While one sign of carrier conducts, the coefficient depends on how the relaxation time changes with energy, and not on its length. The second set of values has scattering in proportion to the density of states, which in doped crystals missed measurements by more, nearly always falling short, and sometimes had the wrong sign.", "Doping only moves the Fermi level in the static crystal's bands, which is crude at 10²¹ per cm³. Phonon drag and polarons are left out, and whether the crystal can be so doped or so heated isn't calculated.", "The remaining notes are on the crystal's structure and ground state.", "The gap in r²SCAN+rVV10 is typically 20 to 30% too narrow, by our tests."], "caution": "Some of these results are doubtful; see the notes after them.", "structure": {"cell": {"a": 6.243}, "sites": [["Sr", "4a", 0, 0, 0], ["Se", "4b", 0.5, 0.5, 0.5]], "relaxed_in": "r²SCAN+rVV10", "starting_structure": "a measured one from the Crystallography Open Database"}, "values": {"net_doping_per_cm3": [1e+18, 1e+19, 1e+20, 1e+21], "seebeck_coefficient_microvolt_per_K": {"300 K": [503, 307, 132, 40], "600 K": [600, 403, 214, 82], "900 K": [665, 468, 276, 126]}, "seebeck_coefficient_with_scattering_by_density_of_states_microvolt_per_K": {"300 K": [448, 254, 88, 8], "600 K": [538, 341, 154, 24], "900 K": [592, 394, 202, 47]}, "conductivity_over_relaxation_time_1e18_per_ohm_m_s": {"300 K": [0.038, 0.38, 3.6, 26], "600 K": [0.034, 0.34, 3.3, 26], "900 K": [0.03, 0.3, 2.9, 24]}, "fermi_level_below_the_valence_band_top_eV": {"300 K": [-0.09, -0.02, 0.06, 0.27], "600 K": [-0.23, -0.11, 0.02, 0.25], "900 K": [-0.4, -0.22, -0.03, 0.23]}, "conductivity_mass_in_electron_masses": {"300 K": [0.73, 0.74, 0.78, 1.1], "600 K": [0.83, 0.83, 0.86, 1.1], "900 K": [0.93, 0.93, 0.96, 1.2]}, "seebeck_mass_in_electron_masses": {"300 K": [1.1, 1.1, 1.1, 1.3], "600 K": [1.1, 1.1, 1.2, 1.4], "900 K": [1.3, 1.3, 1.3, 1.6]}, "highest_power_factor_over_relaxation_time_1e10_W_per_m_K2_s": {"300 K": 6.3, "600 K": 18, "900 K": 38}, "doping_at_that_power_factor_per_cm3": {"300 K": 9e+19, "600 K": 4e+20, "900 K": 1e+21}, "seebeck_coefficient_at_that_power_factor_microvolt_per_K": {"300 K": 137, "600 K": 129, "900 K": 126}, "gap_of_these_bands_eV": 2.51}, "ground_state": {"method": "r²SCAN+rVV10", "program": "dft", "energy_above_hull_meV_per_atom": 0, "magnetic_order": "none"}, "notes_on_the_results": {"notes": ["The bands have a gap of 2.51 eV, against a gap of 2.64 eV without spin–orbit coupling.", "Within 0.3 eV of their top, the valence bands have maxima at Γ (one valley, shared by 2 bands).", "The highest power factor is sought among the dopings of 10¹⁷ to 10²¹ per cm³ that give the coefficient the carriers' own sign, and leave the Fermi level within 0.5 eV of the gap. At 900 K it is still rising at one of those limits."], "on_the_method": {"known_error": "In our only tests with gaps over 1 eV in r²SCAN, on three oxides and TiCoSb, whose gaps reach 2.2 eV, it fell short of all 14 measured coefficients, typically by a third."}}, "run_times": {"this_property": ["r²SCAN single point, 2 runs (2 atoms): 4 s (5×5×5 k-mesh) and 5 s (9×9×9 k-mesh) on 4 vCPUs (AMD EPYC).", "r²SCAN single point with band energies, 2 runs (2 atoms, 5×5×5 k-mesh): 3 s (bands at 6 k-points) and 5 s (bands at 46 k-points) on 4 vCPUs (AMD EPYC).", "r²SCAN+SOC single point with band energies, 3 runs (2 atoms, 5×5×5 k-mesh): from 5 s (bands at 35 k-points) to 8 s (bands at 71 k-points) on 4 vCPUs (AMD EPYC), summing to 19 s.", "BoltzTraP2, band interpolation and Boltzmann transport (2 atoms, 4 bands, 108 irreducible k-points): 5 s on 4 vCPUs (AMD EPYC).", "BoltzTraP2, band interpolation and search for valleys (2 atoms, 4 bands, 108 irreducible k-points): 3 s on 4 vCPUs (AMD EPYC).", "Together these used 2.9 vCPU-minutes."]}}